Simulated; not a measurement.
{"formula": "Rb3MgF6", "space_group": "I4/m", "property": "relaxed structure and formation energy", "method": {"name": "r²SCAN", "program": "dft", "known_error": "On oxides and halides in our tests, it missed measured formation enthalpies by 0.07 eV per atom and volumes by 1% on average. Its competing phases and elements may have used any of our builds. Put on one zero, their energies agreed within 0.13 meV per atom in nine of ten, but about one magnetic run in fifty ended in another state."}, "notes": ["A learned potential took the relaxation's first steps, and DFT finished it. No distortion of lower symmetry was looked for, except any that an order of spins or orbitals brings, so the crystal may be unstable against one.", "The hull is built from a list of measured and predicted phases of these elements, in the same method. Most of those were relaxed by a learned potential and then loosely by DFT, which in a few left the potential's cell as it was.", "The states at the Fermi level are averaged over about 0.1 eV.", "A label such as Rb1 counts that element's sites, in the structure's order.", "The formation energy is relative to bcc Rb, hcp Mg and F₂ molecules.", "r²SCAN can give a metal moments that are too large, or that the real one lacks, and can choose the wrong order."], "caution": "Some of these results are doubtful; see the notes after them.", "structure": {"cell": {"a": 6.254, "c": 9.439}, "sites": [["Rb", "2a", 0, 0, 0], ["Rb", "4d", 0, 0.5, 0.25], ["Mg", "2b", 0, 0, 0.5], ["F", "4e", 0, 0, 0.2875], ["F", "8h", 0.2132, 0.3735, 0]], "relaxed_in": "r²SCAN", "before_relaxation": {"source": "a calculated one from the Alexandria database", "space_group": "I4/m", "cell": {"a": 6.431, "c": 9.484}, "sites": [["Rb", "2a", 0, 0, 0], ["Rb", "4d", 0, 0.5, 0.25], ["Mg", "2b", 0, 0, 0.5], ["F", "4e", 0, 0, 0.2872], ["F", "8h", 0.2192, 0.3662, 0]]}}, "values": {"formation_energy_eV_per_atom": -2.87, "energy_above_hull_meV_per_atom": 99, "cohesive_energy_eV_per_atom": 3.79, "band_gap_eV": 0.0, "states_at_fermi_level_per_eV_per_atom": 1.21, "unenhanced_sommerfeld_coefficient_mJ_per_K2_per_mol_of_atoms": 2.85, "density_g_per_cm3": 3.55, "volume_Å3_per_atom": 18.46, "magnetic_order": "ferromagnetic", "kind_of_order_is_decided_in_this_method": false, "net_moment_μB_per_formula_unit": 1.0, "dimensions_of_bonding": 3, "is_polar": false, "nearest_neighbours_Å": {"Mg–F": 1.96, "Rb–F": 2.69}, "neighbours": {"Rb1": "6 F (4 at 2.69 and 2 at 2.71 Å) [RbF₆ octahedron]", "Rb2": "8 F (4 at 2.82 and 4 at 3.15 Å) [4 more F at 3.77 Å]", "Mg": "6 F (4 at 1.96 and 2 at 2.01 Å) [MgF₆ octahedron]", "F1": "1 Mg at 2.01 Å and 5 Rb (1 at 2.71 and 4 at 3.15 Å)", "F2": "1 Mg at 1.96 Å and 3 Rb (1 at 2.69 and 2 at 2.82 Å)"}, "shortest_distances_of_other_pairs_Å": {"Rb–Rb": 3.92, "Rb–Mg": 3.92}, "lowest_mixture_of_other_formulas": [{"formula": "Rb2MgF4", "space_group": "I4/mmm", "share_of_atoms": 0.7, "formation_energy_eV_per_atom": -3.368, "structure_is_from": "the Materials Project"}, {"formula": "RbF2", "space_group": "I4/mmm", "share_of_atoms": 0.3, "formation_energy_eV_per_atom": -2.038, "structure_is_from": "Alexandria"}], "energy_above_that_mixture_meV_per_atom": 99}, "notes_on_the_results": {"notes": ["Another structure of this formula, one from Alexandria in space group P2_1/c, lies 4 meV per atom below the crystal, which counts as a tie, and has nearly the same volume.", "The magnetic order is undecided, since the lowest states are too close to rank with confidence.", "The crystal's carriers and moments are those of holes in its anions' p bands. A functional without exact exchange spreads such holes too far, and so can a hybrid on the same symmetric structure. A real crystal would probably trap them, on single anions or in bonds between two, and not be a magnetic metal."]}, "run_times": {"relaxation_and_ground_state": ["The learned potential PET-MAD, first guess at the structure, which DFT may not use (10 atoms): 8 s on 4 vCPUs (AMD EPYC).", "r²SCAN single point, 7 runs (10 atoms): from 11 s (4×4×4 k-mesh, spin-polarised) to 1.8 min (5×5×5 k-mesh, spin-polarised, light settings) on 4 vCPUs (Intel Xeon), summing to 3.7 min.", "r²SCAN single point, 8 runs (spin-polarised): from 7 s (20 atoms, 64 k-points, light settings) to 23 s (20 atoms, 256 k-points) on 16 vCPUs (Intel Xeon), summing to 1.8 min.", "r²SCAN relaxation (10 atoms, 6×6×6 k-mesh, spin-polarised, 5 steps): 14 s on 16 vCPUs (Intel Xeon).", "r²SCAN single point with band energies, 2 runs (10 atoms, 8×8×8 k-mesh, spin-polarised): 12 s (bands at 13 k-points) and 13 s (bands at 168 k-points) on 16 vCPUs.", "Together these used 54 vCPU-minutes."]}}